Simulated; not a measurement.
{"formula": "ScFeC2", "space_group": "P4/nmm", "property": "plasma frequency and Fermi velocity", "method": {"name": "r²SCAN", "program": "The DFT code and BoltzTraP2 26.3.1", "known_error": "In our tests on 28 metals, its plasma frequencies missed the measured ones by 13% in the median and were mostly too high, most of all in the magnets Fe and FeSn, at 1.7 and 2.6 times the measured."}, "notes": ["BoltzTraP2 interpolated the bands from 2079 irreducible k-points. The sums over the Fermi surface are at 300 K, without spin–orbit coupling. The plasma frequency is Drude's, unscreened. All electrons are taken to have one mean free path λ, which isn't calculated. Correlations that make electrons heavier are left out.", "These are the figures of the magnetic order that is given, and can change much with that order.", "The remaining notes are on the crystal's structure and ground state.", "r²SCAN puts the magnetic metals Cr, Fe and Co too low in energy beside many of their compounds, so one that has been made can seem unstable, most of all where that element is among its competing phases.", "r²SCAN can give a metal moments that are too large, or that the real one lacks, and can choose the wrong order."], "caution": "The crystal's structure or ground state is in some doubt; see the notes after the results.", "structure": {"origin_choice": 2, "cell": {"a": 3.328, "c": 7.491}, "sites": [["Sc", "2c", 0.25, 0.25, 0.3484], ["Fe", "2a", 0.75, 0.25, 0], ["C", "2c", 0.25, 0.25, 0.6421], ["C", "2c", 0.25, 0.25, 0.8266]], "relaxed_in": "r²SCAN", "starting_structure": "a calculated one from the Materials Project"}, "values": {"plasma_frequency_eV": 2.97, "rms_fermi_velocity_1e5_m_per_s": 3.57, "resistivity_times_mean_free_path_1e-16_ohm_m2": 21.9, "lowest_plasma_frequency_eV": 1.66, "highest_plasma_frequency_eV": 3.44, "resistivity_times_mean_free_path_along_best_axis_1e-16_ohm_m2": 16.5, "resistivity_times_mean_free_path_along_worst_axis_1e-16_ohm_m2": 62.6}, "ground_state": {"method": "r²SCAN", "program": "dft", "energy_above_hull_meV_per_atom": 39, "magnetic_order": "antiferromagnetic"}, "notes_on_the_results": {"notes": ["The plasma frequency is 3.44 eV in the ab plane and 1.66 along c, with a root mean square of 2.97.", "The resistivity times λ is 16.5 × 10⁻¹⁶ Ω m² in the ab plane and 62.6 along c, with a harmonic mean of 21.9.", "The remaining notes are on the crystal's structure and ground state.", "Learned potentials relaxed some other structures of this formula and put them higher, and DFT didn't calculate them, so one may still be lower."]}, "run_times": {"this_property": ["r²SCAN single point with band energies, 13 runs (16 atoms, 512 k-points, spin-polarised): from 13 s (bands at 63 k-points) to 32 s (bands at 320 k-points) on 16 vCPUs (AMD EPYC), summing to 5.2 min.", "BoltzTraP2, band interpolation and Boltzmann transport, 5 runs (16 atoms, 14 bands): from 4 s (63 irreducible k-points) to 43 s (2,079 irreducible k-points) on 4 vCPUs (AMD EPYC), summing to 67 s.", "Together these used 88 vCPU-minutes."]}}